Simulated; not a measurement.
{"subject": "A step of wet etching: the Si–Si bond of SiH(SiH₃)F–SiH₃, attacked in water by H₂O₂ with NH₃, as an oxidant, with 3 further water molecules", "context": "The cluster is a free molecule that stands for one site of silicon, with no lattice to hold it. The etchant is met in the SC-1 clean. Clusters and etchants are crossed systematically, so this needn't be a workable etch, and one step's rate isn't a film's etch rate.", "cluster_smiles": "F[SiH:1]([SiH3])[SiH3:2]", "etchant_smiles": "[OH:3][OH:4].N", "numbered_atoms": "1 is the centre, 2 leaves it, and 3 or an atom like it attacks, and parts from 4. Protons on N, O, S and halogens are free to move, so the names are of the starting forms.", "total_charge": 0, "method": {"search": "A learned potential (OrbMol-v2), with a correction for the solvent that we fitted to DFT, searched at random for the complexes, intermediates and saddles, with protons passing directly or by way of the other molecules. It kept only paths on which the named etchant breaks the named bond, though a water may bind the centre too, and which leave the cluster's other bonds whole. So an attack by another of the molecules, on another bond or on a capping group may be faster. Most of that search ran on a quicker network that we taught to copy the potential, which then refined the lowest. All structures are closed shells, so no path by way of radicals, or of the solid's own electrons and holes, was searched.", "structures_and_vibrations": "B3LYP-D4 in PySCF, in a C-PCM continuum of water with SMD's radii (but at least 2 Å for metals), then converged the lowest candidates, followed each saddle downhill to both its ends by relaxations in short steps, and gave the vibrations, by differences of its forces. Its basis is def2-SVP on H to F, and def2-TZVP on heavier atoms without the main groups' f functions, with diffuse functions on N, chalcogens and halogens. Every structure, vibration and energy here is from DFT or beyond. ", "energies": "Final energies are single points by PySCF, in the def2-TZVPD basis with density fitting, in SMD's continuum of water at 25 °C, with SMD18's radii for Br and I and at least 2 Å for each metal. Elements past Kr have def2's scalar-relativistic core potentials, and there is no other relativity, no spin–orbit coupling and no counterpoise correction. The second continuum is C-PCM, with 1.2 times the van der Waals radii (1.32 Å for H, and at least 2.4 Å for metals) and no surface tensions. The values in a vacuum are on the same structures. There most ions with two or more negative charges don't bind their last electrons, which only the basis holds in. CCSD(T) is a composite estimate of its basis limit in a vacuum, with ωB97M-V's solvation energy added: Hartree–Fock in quadruple zeta, MP2's correlation extrapolated from triple and quadruple zeta (both by PySCF), and Psi4's DLPNO-CCSD(T) less its local MP2 in triple zeta, with its normal cut-offs, but for a tight one on pairs and looser ones on triples. The bases are jun-cc-pV(n+d)Z for H, B to F and Al to Cl, cc-pwCVnZ for the d block, and aug-cc-pwCVnZ less its highest diffuse shell for the heavier p block, with core potentials from Cu on. The d block's outer cores and the heavier p block's d shells are correlated, and other cores are frozen. On 14 small reactions of ours, the local approximation was 0.014 eV (0.6% of their mean size) from canonical CCSD(T) on average, and at most 0.04 eV (3%), and bound every complex a little too weakly.", "charges_and_bond_orders": "Charges, Wiberg's bond orders (both in intrinsic atomic orbitals) and frontier levels are ωB97M-V's in SMD. Atoms are numbered by their lines in that point's own structure, and angles are in degrees.", "free_energies": "A free energy adds to each method's energy the zero-point and thermal terms of a rigid rotor and harmonic oscillator, with Grimme's free-rotor entropy for soft modes, at 1 mol/L. Each state is the lowest arrangement that was found for it, with no symmetry number or entropy of conformers, so values are for one bond. Changes of conformer and of hydrogen bonds, the moves of protons away from an intermediate's centre or within the reactants' and products' complexes, and a metal's uptake of water are all taken to be fast.", "barriers_and_rates": "The barrier is the largest rise in free energy along the path, from the separate reactants, their complex, or any intermediate that is reached before that rise's top. B3LYP-D4, with estimated thermal terms, judges which minima off the path are so reached. But where such a minimum seemed deep enough to raise the barrier, and its way in lay within about 30 kJ/mol of that top, ωB97M-V at 25 °C settles it for all methods. Every method's barrier is along the path that is lowest by ωB97M-V, which needn't be its own lowest. Rates are Eyring's, with no tunnelling or recrossing. The continuum is that of pure water at 25 °C at every temperature, which is a rough stand-in for a hot or concentrated bath, and its own entropy is counted in the energy. Bringing molecules together costs a gas's entropy here, so a barrier from the separate reactants probably grows too fast with temperature, by roughly 15 kJ/mol in 100 K, and these rates give no reliable activation energy."}, "known_errors": "These calculations missed their check against measurements, in every method. On 31 measured rates of molecules in water, ωB97M-V's barriers are 13 kJ/mol (17%) off on average, which is over a hundredfold in rate. It orders 49 of 53 clearly different pairs of molecules' rates rightly, but its differences are about as far off as the measured ones are large. Against 19 etch rates of Si, Ge and their compounds, each taken as one site's barrier, it's 27 kJ/mol (30%) off, and orders only 16 of 21 clear pairs rightly, so it doesn't predict selectivities. Its 22 activation energies are 30 kJ/mol (51%) too low on average. No molecule tested an oxidation, fluoride's attack on Si, or any bond of Si or Ge but Si–O, and nothing tested HfO₂, ZrO₂, a low-k film or any III–V compound but AlN. For Si–Si and Si–H bonds, ωB97M-V's barriers are 4 kJ/mol (5%) off on average against five etch rates of silicon, in baths with no oxidant. In our oxidations by peroxides, ωB97M-V is on average 14 kJ/mol (about 12% of the barrier) above CCSD(T) at 100 highest saddles whose O–O is over 1.7 Å, by up to 49, but on average level with it at 292 shorter ones. So a barrier with a long O–O is probably too high, and its choice between two mechanisms with unlike O–O lengths is unreliable. The products' complex is the lowest oxidised form that was found, which may lie further steps beyond the last saddle. In our own tests, three new searches in place of the one, with an earlier and less thorough way of following them up, moved 102 barriers by 4 kJ/mol (6%) on average, 13 of them by over 10, and by at most 26. Converging and vibrating the structures again in a triple-zeta basis on every atom moved 21 smaller cases' barriers by 1.2 kJ/mol (1.4%) on average, and by at most 4. The forces leave out the grid's response. Adding it, on a finer grid, moved 34 structures' free energies by 0.3 kJ/mol on average (0.4% of a typical barrier), and by at most 3.", "separate_reactants": {"about": "The zero of every level is the cluster alone at 1 mol/L, and the etchant together with its waters at 1 mol/L, each in the continuum. That leaves out the coming together of NH₃ and H₂O₂ from a dilute bath, whose free energy is +3 kJ/mol by ωB97M-V at 1 mol/L, from three waters round each.", "cluster": {"centre": "Si2", "centre's_charge": 0.74, "centre's_neighbours": [{"atoms": "Si2–Si4", "group": "SiH₃, which leaves", "length_ang": 2.352, "bond_order": 0.97, "charge": 0.37}, {"atoms": "Si2–F1", "group": "F", "length_ang": 1.648, "bond_order": 0.59, "charge": -0.6, "hydrogen_bonds_accepted": 0, "angle_from_the_leaving_atom": 108}, {"atoms": "Si2–Si3", "group": "SiH₃", "length_ang": 2.352, "bond_order": 0.97, "charge": 0.37, "angle_from_the_leaving_atom": 114}, {"atoms": "Si2–H5", "group": "H", "length_ang": 1.486, "bond_order": 0.92, "charge": -0.14, "angle_from_the_leaving_atom": 110}], "highest_filled_eV": -9.706, "lowest_empty_eV": 0.716}, "etchant_with_its_waters": {"molecules": "H₂O₂ + NH₃ + 3 H₂O", "highest_filled_eV": -10.094}}, "mechanism": "oxidation in several steps", "lowest_path_found": [{"point": "the reactants' complex", "molecules": "Si₃H₇F + H₂O₂ + NH₃ + 3 H₂O", "free_energy_at_25_C_kJ_per_mol": {"ωB97M-V": 18.3, "PBE0-D3(BJ)": 22.0, "r²SCAN-D4": 19.0, "LC-ωPBE-D3(BJ)": 20.4, "ωB97M-V in C-PCM": 20.1}, "energy_without_thermal_terms_by_ωB97M-V_kJ_per_mol": -34.6, "centre": "Si2", "centre's_charge": 0.73, "centre's_neighbours": [{"atoms": "Si2–Si4", "group": "SiH₃, which leaves", "length_ang": 2.351, "bond_order": 0.97, "charge": 0.37}, {"atoms": "Si2–F1", "group": "F", "length_ang": 1.672, "bond_order": 0.54, "charge": -0.62, "hydrogen_bonds_accepted": 0, "angle_from_the_leaving_atom": 104}, {"atoms": "Si2–Si3", "group": "SiH₃", "length_ang": 2.349, "bond_order": 0.97, "charge": 0.37, "angle_from_the_leaving_atom": 116}, {"atoms": "Si2–H11", "group": "H", "length_ang": 1.481, "bond_order": 0.92, "charge": -0.15, "angle_from_the_leaving_atom": 114}], "imaginary_modes_counted_as_real_per_cm": ["21i"]}, {"point": "held point 1", "what": "No lower saddle was found for this part, in which Si2–O6 forms and H19 moves from O6 to N7. In its place this is the structure relaxed with Si2–O5 held apart, from which DFT falls to this part's other end when it's let go. But that descent doesn't close the held bond, and stops with those atoms still 2.74 Å apart.", "force_left_on_that_bond_eV_per_ang": 0.1, "free_energy_at_25_C_kJ_per_mol": {"ωB97M-V": 33.4, "PBE0-D3(BJ)": 36.9, "r²SCAN-D4": 34.4, "LC-ωPBE-D3(BJ)": 36.6, "ωB97M-V in C-PCM": 38.0}, "energy_without_thermal_terms_by_ωB97M-V_kJ_per_mol": -17.9, "centre": "Si2", "centre's_charge": 0.73, "centre's_neighbours": [{"atoms": "Si2–Si4", "group": "SiH₃, which leaves", "length_ang": 2.354, "bond_order": 0.97, "charge": 0.36}, {"atoms": "Si2–F1", "group": "F", "length_ang": 1.652, "bond_order": 0.59, "charge": -0.6, "hydrogen_bonds_accepted": 0, "angle_from_the_leaving_atom": 106}, {"atoms": "Si2–Si3", "group": "SiH₃", "length_ang": 2.357, "bond_order": 0.97, "charge": 0.38, "angle_from_the_leaving_atom": 114}, {"atoms": "Si2–O5", "group": "OH(O)", "length_ang": 4.517, "bond_order": 0, "charge": -0.47, "hydrogen_bonds_accepted": 0, "angle_from_the_leaving_atom": 94}, {"atoms": "Si2–H11", "group": "H", "length_ang": 1.485, "bond_order": 0.92, "charge": -0.14, "angle_from_the_leaving_atom": 111}]}, {"point": "intermediate 1", "what": "an adduct", "molecules": "Si₃H₈O₂F⁻ + NH₄⁺ + 3 H₂O", "free_energy_at_25_C_kJ_per_mol": {"ωB97M-V": 2.1, "PBE0-D3(BJ)": 8.0, "r²SCAN-D4": 0.1, "LC-ωPBE-D3(BJ)": 5.6, "ωB97M-V in C-PCM": 7.8}, "energy_without_thermal_terms_by_ωB97M-V_kJ_per_mol": -66.6, "centre": "Si2", "centre's_charge": 0.77, "centre's_neighbours": [{"atoms": "Si2–Si4", "group": "SiH₃, which leaves", "length_ang": 2.357, "bond_order": 0.95, "charge": 0.33}, {"atoms": "Si2–F1", "group": "F", "length_ang": 1.777, "bond_order": 0.41, "charge": -0.68, "hydrogen_bonds_accepted": 0, "angle_from_the_leaving_atom": 92}, {"atoms": "Si2–Si3", "group": "SiH₃", "length_ang": 2.364, "bond_order": 0.93, "charge": 0.32, "angle_from_the_leaving_atom": 120}, {"atoms": "Si2–O6", "group": "O(O)", "length_ang": 1.887, "bond_order": 0.43, "charge": -0.53, "hydrogen_bonds_accepted": 2, "angle_from_the_leaving_atom": 92}, {"atoms": "Si2–H11", "group": "H", "length_ang": 1.489, "bond_order": 0.9, "charge": -0.18, "angle_from_the_leaving_atom": 119}]}, {"point": "saddle 1", "what": "Between the two ends of its descents, Si4–O6 forms, Si2–Si4 breaks, O5–O6 breaks, H19 moves from O8 to O5 and H24 moves from N7 to O8.", "unstable_mode_per_cm": "427i", "that_mode_mostly_changes": ["O5–O6", "Si4–O6"], "free_energy_at_25_C_kJ_per_mol": {"ωB97M-V": 35.8, "PBE0-D3(BJ)": 29.5, "r²SCAN-D4": -3.6, "LC-ωPBE-D3(BJ)": 57.9, "ωB97M-V in C-PCM": 41.7}, "energy_without_thermal_terms_by_ωB97M-V_kJ_per_mol": -23.5, "centre": "Si2", "centre's_charge": 0.93, "centre's_neighbours": [{"atoms": "Si2–Si4", "group": "SiH₃, which leaves", "length_ang": 2.481, "bond_order": 0.69, "charge": 0.26}, {"atoms": "Si2–F1", "group": "F", "length_ang": 1.732, "bond_order": 0.44, "charge": -0.63, "hydrogen_bonds_accepted": 1, "angle_from_the_leaving_atom": 167}, {"atoms": "Si2–Si3", "group": "SiH₃", "length_ang": 2.358, "bond_order": 0.92, "charge": 0.3, "angle_from_the_leaving_atom": 93}, {"atoms": "Si2–O6", "group": "O(O)", "length_ang": 1.726, "bond_order": 0.63, "charge": -0.55, "hydrogen_bonds_accepted": 2, "angle_from_the_leaving_atom": 75}, {"atoms": "Si2–H11", "group": "H", "length_ang": 1.492, "bond_order": 0.86, "charge": -0.2, "angle_from_the_leaving_atom": 91}], "other_changing_bonds": [{"atoms": "Si4–O6", "length_ang": 2.634, "bond_order": 0.13}, {"atoms": "O5–O6", "length_ang": 1.627, "bond_order": 0.81}]}, {"point": "the products' complex", "molecules": "Si₃H₈O₂F⁻ + NH₄⁺ + 3 H₂O", "free_energy_at_25_C_kJ_per_mol": {"ωB97M-V": -520.9, "PBE0-D3(BJ)": -491.7, "r²SCAN-D4": -508.1, "LC-ωPBE-D3(BJ)": -511.2, "ωB97M-V in C-PCM": -516.4}, "energy_without_thermal_terms_by_ωB97M-V_kJ_per_mol": -597.5, "centre": "Si2", "centre's_charge": 1.27, "centre's_neighbours": [{"atoms": "Si2–Si4", "group": "SiH₃(O), which leaves", "length_ang": 3.099, "bond_order": 0, "charge": 1.0}, {"atoms": "Si2–F1", "group": "F", "length_ang": 1.782, "bond_order": 0.43, "charge": -0.68, "hydrogen_bonds_accepted": 0}, {"atoms": "Si2–Si3", "group": "SiH₃", "length_ang": 2.355, "bond_order": 0.91, "charge": 0.28}, {"atoms": "Si2–O5", "group": "OH", "length_ang": 1.711, "bond_order": 0.65, "charge": -0.85, "hydrogen_bonds_accepted": 2}, {"atoms": "Si2–O6", "group": "O(Si)", "length_ang": 1.799, "bond_order": 0.5, "charge": -1.02, "hydrogen_bonds_accepted": 1}, {"atoms": "Si2–H11", "group": "H", "length_ang": 1.493, "bond_order": 0.84, "charge": -0.23}]}], "barrier": {"at_25_C_kJ_per_mol": {"ωB97M-V": 35.8, "PBE0-D3(BJ)": 36.9, "r²SCAN-D4": 34.4, "LC-ωPBE-D3(BJ)": 57.9, "ωB97M-V in C-PCM": 41.7}, "range_over_the_methods_kJ_per_mol": 23.5, "that_range_as_percent_of_ωB97M-V's_barrier": 66, "by_ωB97M-V_it_runs": "from the separate reactants to saddle 1", "its_parts_by_ωB97M-V_kJ_per_mol": {"energy_in_a_vacuum": 36.0, "the_continuum": -59.5, "zero_point_energy": 5.9, "thermal_enthalpy": 1.2, "minus_T_times_entropy": 52.2}, "the_same_rise_by_the_structures'_B3LYP-D4_kJ_per_mol": 33.7}, "rates": [{"celsius": 25, "barrier_by_ωB97M-V_kJ_per_mol": 35.8, "log10_of_the_rate_per_second_with_1_mol_per_L_of_etchant_with_its_parts_together": {"ωB97M-V": 6.5, "PBE0-D3(BJ)": 6.3, "r²SCAN-D4": 6.8, "LC-ωPBE-D3(BJ)": 2.6, "ωB97M-V in C-PCM": 5.5}}, {"celsius": 80, "barrier_by_ωB97M-V_kJ_per_mol": 45.7, "log10_of_the_rate_per_second_with_1_mol_per_L_of_etchant_with_its_parts_together": {"ωB97M-V": 6.1, "PBE0-D3(BJ)": 6.1, "r²SCAN-D4": 6.4, "LC-ωPBE-D3(BJ)": 2.8, "ωB97M-V in C-PCM": 5.2}}], "net_reaction": {"about": "That bond's reaction with the neutral reagent, between separate molecules in the continuum with no explicit water, each at 1 mol/L but for water, which is pure. The path's own products may differ from these, as by taking up water. Against eight measured equilibria, ωB97M-V's net reactions are 28 kJ/mol (109%) too favourable for the four in which HF replaces a borate's OH, and 6 (47%) off on average for the rest.", "smiles": "F[SiH]([SiH3])[SiH3] + OO >> F[SiH]([SiH3])O[SiH3] + O", "free_energy_at_25_C_kJ_per_mol": {"ωB97M-V": -527.6, "PBE0-D3(BJ)": -500.8, "r²SCAN-D4": -515.2, "LC-ωPBE-D3(BJ)": -516.3, "CCSD(T)": -537.2, "ωB97M-V in C-PCM": -529.8}, "energy_without_thermal_terms_by_ωB97M-V_kJ_per_mol": -545.0}, "starts_in_the_search": 5443, "series": ["Si(SiH₃)–SiH₃, with H or F on the centre, in which what changes is the number of F groups on the centre", "SiH(SiH₃)F–SiH₃ with each etchant"], "structures_ang": {"the separate cluster": ["F -0.343 1.756 -1.430", "Si 0.253 0.349 -0.811", "Si -1.535 -1.158 -0.560", "Si 1.355 0.847 1.206", "H 1.220 -0.153 -1.822", "H -0.989 -2.445 -0.057", "H -2.519 -0.628 0.420", "H -2.216 -1.387 -1.861", "H 1.949 -0.410 1.734", "H 0.391 1.387 2.200", "H 2.435 1.843 0.982"], "the reactants' complex": ["F -1.477 -4.045 -0.218", "Si -1.117 -2.415 -0.130", "Si 1.227 -2.342 0.007", "Si -2.290 -1.676 1.769", "O -0.726 0.101 -0.074", "O -0.424 0.704 -1.343", "N -2.101 2.734 -1.364", "O 2.207 1.301 -1.828", "O 0.785 1.358 1.681", "O 3.302 1.217 0.663", "H -1.666 -1.918 -1.412", "H 1.789 -3.721 0.023", "H 1.652 -1.660 1.256", "H 1.813 -1.621 -1.151", "H -1.430 -0.809 2.616", "H -3.502 -0.907 1.384", "H -2.723 -2.839 2.593", "H -0.124 0.576 0.580", "H -1.083 1.511 -1.371", "H -3.058 2.436 -1.161", "H -1.853 3.432 -0.658", "H -2.128 3.221 -2.263", "H 2.525 0.592 -2.408", "H 1.263 1.071 -1.642", "H 0.724 0.871 2.517", "H 1.735 1.283 1.402", "H 3.691 0.341 0.809", "H 2.988 1.206 -0.278"], "held point 1": ["F -2.542 -3.836 -1.266", "Si -1.571 -2.609 -0.738", "Si 0.648 -3.404 -0.767", "Si -1.962 -0.783 -2.172", "O 1.588 -0.429 1.644", "O 0.580 -0.547 0.612", "N -1.306 1.029 1.545", "O 1.747 0.745 -1.522", "O 2.564 1.978 0.858", "O 0.475 3.632 1.715", "H -2.043 -2.319 0.640", "H 1.181 -3.597 0.604", "H 1.530 -2.484 -1.526", "H 0.654 -4.723 -1.459", "H -1.464 -1.101 -3.536", "H -3.418 -0.491 -2.249", "H -1.252 0.419 -1.668", "H 2.012 0.449 1.428", "H -0.192 0.052 0.977", "H -2.104 1.124 0.914", "H -1.678 0.744 2.454", "H -0.896 1.962 1.663", "H 1.249 0.219 -0.850", "H 1.062 1.178 -2.054", "H 1.859 2.604 1.139", "H 2.354 1.762 -0.077", "H 0.277 4.372 1.119", "H 0.649 4.052 2.572"], "intermediate 1": ["F 3.628 0.352 1.917", "Si 2.020 0.494 1.173", "Si 1.683 -1.815 1.547", "Si 2.943 1.228 -0.867", "O -0.087 1.901 0.128", "O 0.267 0.529 0.476", "N -0.492 -1.012 -1.688", "O -1.867 -0.420 1.844", "O -3.099 -0.825 -0.539", "O -2.354 1.685 -1.379", "H 1.622 1.515 2.182", "H 0.478 -2.405 0.899", "H 1.574 -2.102 3.006", "H 2.860 -2.586 1.051", "H 3.273 2.684 -0.861", "H 2.047 0.995 -2.036", "H 4.224 0.522 -1.164", "H -0.908 1.785 -0.422", "H -0.096 -0.416 -0.912", "H -1.493 -1.177 -1.465", "H -0.413 -0.521 -2.584", "H 0.010 -1.903 -1.744", "H -1.060 -0.034 1.412", "H -2.241 0.300 2.374", "H -3.966 -1.256 -0.514", "H -2.789 -0.746 0.400", "H -2.973 2.386 -1.125", "H -2.790 0.843 -1.111"], "saddle 1": ["F -0.097 -2.333 -2.174", "Si -1.343 -1.351 -1.480", "Si -1.641 -0.035 -3.413", "Si -2.767 0.122 -0.078", "O 1.211 -1.397 -0.149", "O -0.313 -0.829 -0.197", "N 2.072 0.934 2.798", "O 3.034 0.589 0.176", "O -0.120 -0.806 2.602", "O 0.536 1.940 -0.179", "H -2.280 -2.498 -1.293", "H -1.486 -0.778 -4.696", "H -2.978 0.620 -3.431", "H -0.622 1.054 -3.407", "H -2.876 -0.227 1.370", "H -4.142 -0.048 -0.646", "H -2.473 1.583 -0.140", "H 1.195 -1.933 -0.968", "H 2.451 -0.180 -0.048", "H 1.782 1.908 2.937", "H 1.225 0.312 2.787", "H 2.696 0.660 3.564", "H 3.928 0.350 -0.109", "H 2.566 0.844 1.881", "H -0.295 -0.849 1.637", "H -0.948 -0.484 2.991", "H 1.499 1.802 -0.154", "H 0.186 1.028 -0.183"], "the products' complex": ["F -2.615 -2.211 -1.180", "Si -1.161 -1.182 -1.152", "Si -2.519 0.550 -1.989", "Si 1.798 -0.469 -1.732", "O -1.062 -1.408 0.541", "O 0.322 -0.164 -1.090", "N 1.333 -1.250 1.962", "O 2.290 1.390 1.837", "O -1.627 0.988 1.985", "O 0.226 2.169 0.235", "H -0.484 -2.186 -2.024", "H -3.707 0.774 -1.113", "H -1.849 1.872 -2.155", "H -3.061 0.182 -3.331", "H 1.720 -0.756 -3.189", "H 2.449 -1.633 -1.070", "H 2.651 0.728 -1.529", "H -1.728 -2.029 0.874", "H 1.699 -0.266 1.940", "H 1.171 -1.531 2.935", "H 2.027 -1.883 1.550", "H 0.435 -1.318 1.425", "H 1.589 1.810 1.280", "H 2.236 1.838 2.695", "H -1.485 0.124 1.548", "H -1.064 1.588 1.453", "H 0.227 1.351 -0.331", "H 0.188 2.921 -0.374"]}, "run_times": ["search by a learned potential (OrbMol-v2) plus a model of solvation (28 atoms): 601 s on 32 vCPUs (Intel Xeon).", "convergence of saddles, with the descents to their ends, by B3LYP-D4 in C-PCM water, in PySCF, 9 runs (28 atoms): 141 to 1,564 s each on 8 vCPUs (AMD EPYC, Intel Xeon).", "relaxation of the lowest candidates by B3LYP-D4 in C-PCM water, in PySCF, 3 runs (28 atoms): 454 to 497 s each on 8 vCPUs (AMD EPYC, Intel Xeon).", "vibrations by B3LYP-D4 in C-PCM water, in PySCF, 6 runs (17 to 28 atoms): 131 to 1,577 s each on 16 vCPUs (AMD EPYC, Intel Xeon).", "def2-TZVPD single points in PySCF, in four functionals in SMD water, and in ωB97M-V also in C-PCM and a vacuum, 11 runs (3 to 28 atoms): 18 to 1,171 s each on 4 vCPUs (AMD EPYC).", "search by a learned potential (OrbMol-v2) plus a model of solvation, 3 runs (11 to 17 atoms): 21 to 508 s each on 16 vCPUs (AMD EPYC).", "relaxation of the lowest candidates by B3LYP-D4 in C-PCM water, in PySCF, 5 runs (3 to 17 atoms): 17 to 185 s each on 4 vCPUs (AMD EPYC).", "vibrations by B3LYP-D4 in C-PCM water, in PySCF, 4 runs (3 to 12 atoms): 7 to 217 s each on 4 vCPUs (AMD EPYC).", "search by a learned potential (OrbMol-v2) plus a model of solvation, 2 runs (3 to 4 atoms): 10 to 60 s each on 4 vCPUs (AMD EPYC)."]}